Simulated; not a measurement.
{"property": "migration barrier, by several methods", "host": "ZrSiO4", "host_structure": "zircon-type", "defect": "interstitial Fe", "charge": 3, "unpaired_electrons": 5, "definition": "The highest point of the lowest path that was found on which the guest can travel without end in at least one direction, counted from the defect's lowest form (a form is a relaxed local minimum), at a fixed charge and spin. As for diffusion in equilibrium, the path needn't pass through that form, though a guest that starts there has to get out of it first. The guest may take a host atom's site while that atom stays beside it (within 3.3 Å for the lowest form, unless the path has a lower one, and about 4.7 Å on the way, or 0.3 Å more in the larger cell). It leaves out the energy to form the defect, and any trapping at others. That path is r²SCAN's, for travel along [0 0 1]. A rough first look in r²SCAN tried the charges +3, +2, +1 and 0. This one was taken as the lowest of those over part of the gap. It needn't be the stable one at a given Fermi level.", "in_every_method": "The structures are r²SCAN's, in fixed supercells on the host's r²SCAN lattice, and the other methods' values are at those. A method shares the doubts of those that it builds on. There is no zero-point, thermal or spin–orbit term, and the two functionals have no added dispersion term. The number of unpaired electrons is held. A charged cell has a uniform background, and no correction, which would nearly cancel in a barrier.", "check_against_measurements": "The only measured barriers of interstitials in oxides were of H, Li and He in TiO₂, SnO₂ and In₂O₃. The methods agreed far better with each other than with those. The search can miss a lower form or path, which no later method would mend, and a measured barrier can include trapping or be along a harder direction.", "methods": [{"method": "r²SCAN", "program": "dft", "how": "Plane-wave PAW DFT, on the host's r²SCAN lattice, with the supercell fixed and all atoms free. Forms were relaxed from many starts and joined by climbing-image elastic bands, in r²SCAN at 420 eV, in 96 sites with one mean-value k-point. The search then went on from its low forms and hops in 324 sites with the Γ point. In all it took 208 relaxations and 126 bands in r²SCAN. r²SCAN's barrier is from single points on the deciding structures, at 520 eV with one mean-value k-point. Those runs were made earlier, and aren't among the times below.", "known_error": "It missed 5 measured barriers in oxides by 0.42 eV on average (at worst 1.16 too low).", "barrier_eV": 0.34}, {"method": "HSE06", "program": "dft", "how": "r²SCAN's value, plus the change from r²SCAN to HSE06 in self-consistent single points, in 96 sites at 520 eV with one mean-value k-point.", "known_error": "It missed 5 measured barriers in oxides by 0.44 eV on average (at worst 1.17 too low).", "barrier_eV": 0.38}, {"method": "RPA+ on r²SCAN's orbitals", "program": "dft", "how": "r²SCAN's value, plus the change from r²SCAN to exact exchange with random-phase correlation and a local short-range correction, evaluated once on r²SCAN's orbitals. That is for the whole cell of 96 sites at 500 eV, without the cores' correlation, at the one k-point (½, ½, 0).", "known_error": "It missed 5 measured barriers in oxides by 0.47 eV on average (at worst 1.16 too low). Another k-point moved its change by up to 0.24 eV in a test with a small gap, and by 0.03 or less in four others.", "barrier_eV": 0.39, "each_run_with_its_scf": ["29.2 minutes on 32 vCPUs, with 28 GiB", "30.6 minutes on 32 vCPUs, with 28 GiB"]}, {"method": "RPA+ on HSE06's orbitals", "program": "dft", "how": "HSE06's value, plus the change from HSE06 to exact exchange with random-phase correlation and a local short-range correction, evaluated once on HSE06's orbitals. That is for the whole cell of 96 sites at 500 eV, without the cores' correlation, at the one k-point (½, ½, 0).", "known_error": "It missed 5 measured barriers in oxides by 0.47 eV on average (at worst 1.16 too low). Other k-points moved its change by up to 0.05 eV in five hops in Si and Ge.", "barrier_eV": 0.42, "each_run_with_its_scf": ["38.2 minutes on 32 vCPUs, with 41 GiB", "36.8 minutes on 32 vCPUs, with 41 GiB"]}, {"method": "CCSD(T) embedded in RPA+", "program": "dft", "how": "The value in RPA+ on HSE06's orbitals, plus the change when coupled cluster with singles, doubles and perturbative triples replaces it for 61 electrons on and around 1 Fe and 6 O, in the same cell and at the same k-point. It keeps about 8 to 11 virtual natural orbitals for each occupied one, with an MP2 correction for more. The rest of the crystal stays in RPA+.", "known_error": "It missed 5 measured barriers in oxides by 0.46 eV on average (at worst 1.13 too low). A larger region or more virtual orbitals moved it by up to 0.03 eV in five simple closed-shell hops.", "barrier_eV": 0.43, "each_run_with_its_scf_and_rpa": ["53.9 minutes on 60 vCPUs, with 83 GiB", "85.2 minutes on 60 vCPUs, with 83 GiB"]}], "warnings_in_those_runs": {"correlation_precision": "With these settings, the correlated method runs partly below double precision."}, "structures": {"about": "r²SCAN's places in the smaller cell, in Å, of the atoms near the change, at the minimum and then at the saddle, where like atoms are paired by nearness. The saddle needn't lie beside the minimum, so the arrows needn't show a single hop, and an atom's periodic image may be nearer to the guest than the place that is shown. A star marks CCSD(T)'s region.", "unit_cell_ang": [[6.624, 0.0, 0.0], [0.0, 6.624, 0.0], [0.0, 0.0, 5.988]], "supercell_ang": [[-6.624, 6.624, 5.988], [6.624, -6.624, 5.988], [6.624, 6.624, -5.988]], "atoms": ["Fe* 0.00 0.00 0.00 → -0.03 0.10 -0.75", "O* -0.41 1.60 -1.14 → -0.44 1.85 -1.22", "O* 1.86 -0.32 -0.29 → 1.73 -0.31 -0.27", "O* -1.86 -0.32 0.29 → -1.65 -0.31 0.19", "O* -0.38 -1.37 -1.52 → -0.43 -1.53 -1.68", "O* 0.41 1.60 1.14 → 0.44 1.66 1.07", "O* 0.38 -1.37 1.52 → 0.42 -1.53 1.75", "O 1.69 0.58 -2.64 → 1.54 0.56 -2.56", "Si -1.81 -1.63 -0.76 → -1.81 -1.69 -0.75", "Si 1.81 -1.63 0.76 → 1.71 -1.61 0.79", "Zr 1.85 1.95 -0.83 → 1.90 2.02 -0.75", "Zr -1.85 1.95 0.83 → -1.76 1.92 0.83", "Si -1.66 1.75 -2.24 → -1.74 1.84 -2.29", "Zr 1.74 -1.56 -2.28 → 1.79 -1.63 -2.32", "O -1.68 0.53 -3.30 → -1.66 0.54 -3.24", "O -1.69 0.58 2.64 → -1.66 0.58 2.63", "Zr -1.74 -1.56 2.29 → -1.66 -1.56 2.31", "Si 1.66 1.75 2.24 → 1.63 1.75 2.22"]}, "run_times": ["r²SCAN single point, in the DFT code, 2 runs (97 atoms): 17 to 19 s each on 16 vCPUs (AMD EPYC).", "HSE06 single point, in the DFT code, 2 runs (97 atoms): 89 to 95 s each on 16 vCPUs (AMD EPYC).", "RPA+ single point on r²SCAN's orbitals, in the DFT code, 2 runs (97 atoms): 1,755 to 1,836 s each on 32 vCPUs (AMD EPYC).", "RPA+ single point on HSE06's orbitals, in the DFT code, 2 runs (97 atoms): 2,207 to 2,297 s each on 32 vCPUs (AMD EPYC).", "CCSD(T) within RPA+ single point on HSE06's orbitals, in the DFT code, 2 runs (97 atoms): 3,232 to 5,113 s each on 60 vCPUs (AMD EPYC, Intel Xeon)."]}